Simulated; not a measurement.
{"formula": "PdRh2Te2", "space_group": "Ibam", "property": "Bader charges", "method": {"name": "r²SCAN, with Bader's analysis of the density", "program": "our DFT code", "known_error": "In our tests on over 100 crystals, our DFT code's and VASP's mean charges of an element differed by 0.01 e in the median, and by about 0.3 e at most, in perchlorates, where our DFT code's match a calculation with all the electrons."}, "notes": ["A Bader charge is not an oxidation state: in a salt it's usually smaller, and in an alloy it also counts how the atoms share the space.", "Our own script averages the atoms' charges, and gives any maximum of the density on a bond between two like atoms of a non-metal or metalloid to those atoms.", "Electrons between the atoms, as in an electride, count as an atom's unless the density has a maximum there.", "The values leave out spin–orbit coupling."], "structure": {"cell": {"a": 6.61, "b": 10.762, "c": 5.254}, "sites": [["Pd", "4a", 0, 0, 0.25], ["Rh", "8j", 0.1304, 0.3898, 0], ["Te", "8j", 0.2474, 0.6506, 0]], "relaxed_in": "r²SCAN", "starting_structure": "a calculated one from the Alexandria database"}, "values": {"mean_charges_e": {"Pd": -0.21, "Rh": -0.17, "Te": 0.28}, "mean_basin_volumes_Å3": {"Pd": 16.4, "Rh": 17.4, "Te": 21.1}}, "ground_state": {"method": "r²SCAN", "program": "our DFT code", "energy_above_hull_meV_per_atom": 45, "magnetic_order": "none"}, "run_times": {"this_property": ["Our DFT code, r²SCAN single point with Bader charges (10 atoms, 576 k-points): 40 s on 4 vCPUs (AMD EPYC)."]}}